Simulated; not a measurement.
{"formula": "MgHg2Se3", "space_group": "Imm2", "property": "point defect", "of": {"defect": "Li on Hg's site"}, "method": {"name": "HSE06 supercell at one k-point, with the atoms held where r²SCAN+rVV10 left them after a search in PBEsol, and corrected for its size", "program": "VASP 6.6.1, with our DFT code for the band gap and the permittivities, and pydefect 0.10.1 for the correction"}, "notes": ["This Li has no valence electron left to give once the defect's charge is −1, so at +1 the further holes are on the host's atoms. Only the nearest neighbours are listed, so longer bonds may be left out."], "caution": "Some of these results are doubtful; see the notes after them.", "structure": {"cell": {"a": 4.314, "b": 12.865, "c": 6.041}, "sites": [["Mg", "2a", 0, 0, 0], ["Hg", "4d", 0, 0.3343, 0.0058], ["Se", "2b", 0, 0.5, 0.2712], ["Se", "4d", 0, 0.1619, 0.2479]], "relaxed_in": "r²SCAN+rVV10", "starting_structure": "a calculated one from the Alexandria database"}, "values": {"host_band_gap_eV": 0.97, "stable_charges": [1, -1], "further_charges_may_be_stable": true, "transition_levels": [{"charges": "+1/-1", "above_valence_band_eV": 0.04, "below_conduction_band_eV": 0.93}]}, "ground_state": {"method": "r²SCAN+rVV10", "program": "our DFT code", "energy_above_hull_meV_per_atom": 36, "magnetic_order": "none"}, "notes_on_the_results": {"notes": ["Charges from +1 to −1 were calculated, in a supercell of 48 atoms whose images lie 10.5 Å apart. There, at one mean-value k-point, away from Γ, VASP relaxed ten defect structures with PBEsol, and then, with r²SCAN+rVV10, the best at each charge that the defect held. A relaxation stops, often at its first step in the second functional, once it is predicted to gain under 4 meV more in the first or 8 meV in the second, and that gain is counted. One that runs out of steps may have up to 50 meV left. The size correction (after Kumagai and Oba) uses a static permittivity of 14.3 to 16.9 by axis, from our DFT code's perturbation theory with r²SCAN. That functional gives this crystal a direct gap of only 0.53 eV, so the permittivity is a rough one, from a coarse k-mesh that avoids the points of high symmetry.", "VASP then ran HSE06 on three of the defect's structures and on the perfect cell, with the atoms held. Those are the states that were stable in r²SCAN or might become so, and the hybrid hasn't tested any other charge. The valence-band top is the perfect cell's highest level, moved by r²SCAN's step from its k-point to the true top, and the gap of 1.0 eV is HSE06's by our DFT code. These values leave out spin–orbit coupling, which narrows the ground state's gap by 0.08 eV.", "As the Fermi level rises through the gap, the defect's charge goes from +1 to −1. (+1/−1) lies 0.04 eV above the valence-band top and 0.93 eV below the conduction-band bottom. It takes more than one electron at once, but there the charge 0 lies 0.01 eV higher by a hydrogen-like estimate, so near that a negative U isn't shown.", "Counting from the valence-band top, the study from r²SCAN+rVV10's energies, in the same gap, has (0/−1) shallow, about 0.03 eV from the valence-band top by a hydrogen-like model.", "At a charge of −1, it has 4 Se at 2.54 Å, where Hg had 4 Se at 2.66 Å. At a charge of +1, it has 4 Se at 2.42 to 2.57 Å, where Hg had 4 Se at 2.66 Å, and lies 0.5 Å off the site, and 2 Se atoms have moved 1.0 Å off their sites, and two Se have formed a bond of 2.41 Å.", "In HSE06 some of the charge is in a band at a charge of 0, so that state is left out.", "A charge of 0 came out stable in r²SCAN, and here its energy is only an estimate, so the level that skips it may be false.", "The level (+1/−1) lies so near the valence-band top that the charge +1 may not be stable.", "The remaining notes are on the crystal's structure and ground state.", "In r²SCAN+rVV10, a gap as narrow as this crystal's is often half the real one, or less."], "on_the_method": {"known_error": "Only two deep acceptors' levels were checked, which were 0.06 and 0.13 eV deeper than measured."}}, "run_times": {"this_property": ["Our DFT code, r²SCAN single point, 2 runs (6 atoms): 7 s (72 k-points) and 12 s (240 k-points) on 4 vCPUs (Intel Xeon 6975P-C).", "Our DFT code, r²SCAN single point with band energies, 2 runs (6 atoms, 135 k-points): 13 s (bands at 4 k-points) and 34 s (bands at 136 k-points) on 4 vCPUs.", "Our DFT code, HSE06 single point (6 atoms, 135 k-points): 59 s on 16 vCPUs (AMD EPYC).", "Our DFT code, r²SCAN single point with band energies (6 atoms, 135 k-points, bands at 4 k-points): 7 s on 4 vCPUs (AMD EPYC).", "Our DFT code, r²SCAN DFPT permittivity and Born charges with their ground state (6 atoms, 48 k-points): 3.3 min on 4 vCPUs (Intel Xeon 6975P-C).", "Our DFT code, r²SCAN DFPT Γ-point phonons with their ground state (6 atoms, 48 k-points): 7.2 min on 4 vCPUs (AMD EPYC).", "pydefect, finite-size charge corrections, 11 runs: 2 to 3 s each on 4 vCPUs (AMD EPYC), summing to 28 s.", "Its runs, timed or not, include those on the perfect crystal, and the semilocal search for the defect's structures."]}}